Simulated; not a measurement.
{"property": "core-level binding energies and their shifts (XPS)", "surface": "bare Rh(111)", "species": "CO (carbon monoxide), adsorbed whole. Its C is bonded to 3 Rh of the surface, in a hollow with an atom of the next layer beneath it.", "structure_from": "r²SCAN+rVV10 in our DFT code relaxed it, after a search with a learned potential. It's the lowest structure found in which the adsorbate stays whole, and its reactions, which may lead lower, weren't searched for. In that functional it lies at -2.24 eV from the clean slab and the free adsorbate.", "series": ["Core levels after adsorption of light diatomic gases on bare Rh(111), changing the molecule", "Core levels after adsorption of CO on the close-packed faces of bare metals, changing the metal"], "slab": "The slab was cut from the bulk crystal, with 4 atomic layers. The lowest 2 are held at the bulk's places. Here its cell has 64 Rh, C and O in all, on 0.99 nm², which makes 1.01 of the added species per nm².", "definition": "A binding energy is the energy that takes one electron out of that atom's core shell, with the other electrons relaxed and the nuclei held, as in the main line of an X-ray photoelectron spectrum (XPS). It counts from the Fermi level. For a shift from a gas, the clean face's work function is added. A shift is this line less the other, so that a positive one is a higher binding energy. Its initial-state part is the change in the depth of the shell's Kohn–Sham level without a hole, and its final-state part is the rest, which is negative where the hole is better screened. Satellites, multiplets and vibrations are left out.", "method": "Plane-wave PAW DFT in VASP 6.6.1, in r²SCAN, RPBE and PBEsol, all on that one structure, with a cutoff of 450 eV, real-space projectors, Gaussian smearing of 0.15 eV, a Γ-centred 3×3 mesh, and the Coulomb kernel cut off across the vacuum. The PAW files are Rh, C and O. Each energy is the difference of two self-consistent total energies, with and without the hole (ΔSCF). The hole is spherical and has no spin, and the rest of the core is frozen. The runs have no spin. The electron goes to the Fermi level. Our own classical correction, for a charge and its mirror image with the calculated dipole, takes out the repulsion of the hole's periodic images. Charges are Bader's, from critic2, and count the hole's own. They're only a rough guide to a shift, since a hole makes its atom's basin swell, and the border between two atoms of one element moves easily. So a species' gain of Bader electrons overstates what the hole draws from the slab, most of all where its atom is bonded to the surface. A bond here is a distance within about 0.4 Å of the sum of two covalent radii.", "scale": "The calculation gives only differences, so each functional is made to match one measured line of each element, which no shift depends on: C 1s at 290.84 eV in CH4 gas (as given by Wang and Chong, 2025); O 1s at 539.9 eV in H2O gas (as given by Ozaki et al., 2016); Rh 3d5/2 at 307.2 eV from the Fermi level in rhodium (as given by the X-Ray Data Booklet).", "known_errors": "Our lab check was on faces of metals, clean and with atoms or small molecules. r²SCAN missed 19 measured shifts of the substrate's own top atoms by 0.07 eV on average, or 20% of their mean size (RPBE by 0.06 eV and PBEsol by 0.06 eV), and by 0.1 at most, and had the right sign in 15 of the 15 of 0.2 eV or more. It missed 34 binding energies by 0.20 eV on average, or 0.05% (RPBE by 0.26 eV and PBEsol by 0.27 eV), and by 0.7 at most. In a change of those from one species or surface to another it missed by 0.29 eV, or 23% of the changes' mean size. That met our own marks. On the molecules by which we chose the PAW files, r²SCAN's shifts differed on average from those of all-electron PySCF, whose whole core relaxes, by 0.05 eV for C (1%; 10 molecules; 0.03 eV in the final-state part alone) and 0.03 eV for O (2%; 8 molecules; 0.05 eV in the final-state part alone). No all-electron calculation has tested the frozen core of Rh. In tests on Al, Cu or Ru, a line moved by 0.02 eV on average and 0.07 at most with the holes twice as far apart, at the same coverage (6 holes, in PBEsol); by 0.01 eV on average and 0.02 at most with a finer k-mesh (6 holes, in PBEsol); by 0.04 eV on average and 0.14 at most with a cutoff of 600 eV and exact projectors (6 holes, in r²SCAN). At the top of a tall species the holes' distance moved one by 0.11 eV. No thicker slab of a metal was tested. No shift of a surface species from a free molecule was checked against measurements, and such a one also has the error of the face's vacuum level. The lines are for this coverage, and include the field of the species in the other cells. In three PBEsol tests outside metals, a quarter of the coverage moved a line by 0.14 to 0.37 eV, or 14 to 27% of the species' change to the vacuum level. A line also depends on its structure: bonds 0.02 Å shorter moved one molecule's Hf 4f by 0.22 eV.", "substrate": {"about": "Its own lines are of a hole in a supercell of 64 atoms of the bulk crystal, at the slab's calculated lattice. The scales' crystals have lattices of their own, so even a pure metal's line can differ a little from the one that sets its scale.", "binding_energy_eV": {"Rh 3d5/2": {"r²SCAN": 307.22, "RPBE": 307.22, "PBEsol": 307.22}}, "clean_face's_work_function_eV": {"r²SCAN": 5.14, "RPBE": 4.97, "PBEsol": 5.29}, "work_function_with_the_species_in_r²SCAN_eV": 5.54}, "lines": [{"line": "C 1s", "atom": "C1", "which_is": "C in CO, bonded to O, and to 3 Rh of the surface", "atoms_like_it_with_itself": 1, "bond_lengths_ang": {"O": [1.18], "surface Rh": [2.06, 2.07, 2.07]}, "height_over_the_clean_face's_outermost_heavy_atom_ang": 1.4, "binding_energy_eV": {"r²SCAN": 285.24, "RPBE": 285.2, "PBEsol": 285.38}, "shifts": [{"from": "free CO's C bonded to O", "eV": {"r²SCAN": -5.97, "RPBE": -5.95, "PBEsol": -5.72}, "initial-state_part_in_r²SCAN_eV": 0.23, "final-state_part_in_r²SCAN_eV": -6.2}], "in_r²SCAN": {"bader_charge_without_and_with_the_hole_e": [0.77, 0.06], "species'_gain_of_bader_electrons_with_the_hole": 1.14, "correction_for_the_hole's_images_already_included_eV": 0.0}}, {"line": "O 1s", "atom": "O2", "which_is": "O in CO, bonded to C", "atoms_like_it_with_itself": 1, "bond_lengths_ang": {"C": [1.18]}, "height_over_the_clean_face's_outermost_heavy_atom_ang": 2.6, "binding_energy_eV": {"r²SCAN": 530.32, "RPBE": 530.35, "PBEsol": 530.41}, "shifts": [{"from": "free CO's O bonded to C", "eV": {"r²SCAN": -7.2, "RPBE": -7.23, "PBEsol": -7.04}, "initial-state_part_in_r²SCAN_eV": -1.61, "final-state_part_in_r²SCAN_eV": -5.59}], "in_r²SCAN": {"bader_charge_without_and_with_the_hole_e": [-1.1, -0.72], "species'_gain_of_bader_electrons_with_the_hole": 0.85, "correction_for_the_hole's_images_already_included_eV": -0.01}}, {"line": "Rh 3d5/2", "atom": "Rh3", "which_is": "surface Rh bonded to 9 Rh, and to C of the species", "atoms_like_it_with_itself": 3, "bond_lengths_ang": {"Rh": "2.65 to 2.75", "species C": [2.06]}, "height_over_the_clean_face's_outermost_heavy_atom_ang": 0.1, "binding_energy_eV": {"r²SCAN": 306.89, "RPBE": 306.88, "PBEsol": 306.87}, "shifts": [{"from": "the substrate's own line", "eV": {"r²SCAN": -0.33, "RPBE": -0.34, "PBEsol": -0.35}, "initial-state_part_in_r²SCAN_eV": -0.46, "final-state_part_in_r²SCAN_eV": 0.13}], "in_r²SCAN": {"bader_charge_without_and_with_the_hole_e": [0.04, -0.08], "correction_for_the_hole's_images_already_included_eV": 0.0}}], "agreement_of_the_functionals": {"shifts_whose_sign_they_agree_on": 3, "shifts_whose_sign_they_disagree_on": 0, "their_mean_span": "0.15 eV, or 3% of the shifts' mean size"}, "clean_face's_top_atoms'_binding_energies_in_r²SCAN_eV": ["Rh bonded to 9 Rh, 0.0 Å deep: 306.79", "Rh bonded to 12 Rh, 2.2 Å deep: 307.41"], "structure": {"about": "In Å, with z along the outward normal. The atoms with lines are numbered, and the rest of the species and the slab's nearest atoms follow.", "cell_ang": [[10.714, 0.0, 0.0], [-5.357, 9.279, 0.0], [0.0, 0.0, 20.0]], "atoms": ["C1 0.00 0.00 0.00", "O2 -0.01 0.01 1.18", "Rh3 1.36 -0.79 -1.33", "Rh -0.02 1.59 -1.33", "Rh -1.38 -0.78 -1.33", "Rh 2.67 -3.09 -1.40", "Rh 4.01 -0.77 -1.40", "Rh 1.33 -2.31 -3.56", "Rh 2.67 0.01 -3.56", "Rh 2.70 1.57 -1.41", "Rh -0.01 -3.12 -1.41", "Rh -0.01 0.00 -3.54", "Rh -2.72 1.57 -1.41"]}, "run_times": ["the ground state of a slab in VASP, in PBEsol and then RPBE and then r²SCAN (66 atoms): 3,259 s on 16 vCPUs (AMD EPYC).", "a core hole of a slab in VASP, in PBEsol and then RPBE and then r²SCAN, 3 runs (66 atoms): 2,123 to 2,526 s each on 16 vCPUs (AMD EPYC)."]}